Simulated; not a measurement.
{"formula": "SnV3O9", "space_group": "Cc", "property": "orbital make-up of the electronic states", "method": {"name": "r²SCAN+U (U = 1 eV on V), with Löwdin's projections of the states", "program": "our DFT code", "known_error": "In our tests on eleven compounds of Cr to Ni, VASP's U, which acts on other orbitals than our DFT code's, gave the d states 1 to 9 points more of the valence edge, in one made the lowest empty state another band's, and moved the d states' centre up by up to 0.4 eV and the anion's p down by up to 0.6 in the five where those were compared, while another choice of orbitals often changes a share by 10 to 60% of itself."}, "notes": ["Our DFT code projects the states on free atoms' orbitals, made orthogonal by Löwdin's method, and our own script averages over energy, so counts and shares are approximate.", "A shell's centre is the mean energy of the middle 80% of its filled states, over all its element's atoms, and its marks are the means around their 10% and 90% points. Its count includes its share of the bonds, so a formally empty shell has one too.", "What a shell has below the lowest energy that is counted, as in the 2s bands of N, O and F, is left out, so its count can be short.", "Energies are from the valence-band top, and states are counted down to −12 eV, or −17 for Sn 5s. A shell may have gaps between its marks, so its centre is a mean and needn't be a level. Weight in a distant band can pull a mark far out, and the centre too.", "The U lowers the filled states of the shell that it acts on and raises the empty ones, so these figures depend on its size.", "The shares of the highest filled and the lowest empty state are means over any states that are degenerate with them. Those within 0.3 eV can differ, since a flatter band nearby can outweigh that state.", "The rest of the states lies in shells that aren't named, such as most elements' outer s, or in no orbital, as between the atoms. Most metals' empty p shells aren't projected on, so their neighbours' counts and shares take in part of that weight.", "These states are calculated without spin–orbit coupling, which would split Sn 5p.", "The remaining notes are on the crystal's structure and ground state.", "r²SCAN+U can choose the wrong magnetic order, or give one to a crystal that really has none.", "A U can give moments to a compound with one d electron that really has none, as it does the metal SrVO₃, and VO₂, whose ions really pair."], "caution": "The crystal's structure or ground state is in some doubt; see the notes after the results.", "structure": {"cell": {"a": 14.309, "b": 7.105, "c": 10.277, "beta": 126.4}, "sites": [["Sn", "4a", 0, 0.2454, 0], ["V", "4a", 0.127, 0.4051, 0.8166], ["V", "4a", 0.2528, 0.0352, 0.7539], ["V", "4a", 0.3676, 0.3997, 0.6778], ["O", "4a", 0.0189, 0.3616, 0.8359], ["O", "4a", 0.0951, 0.4582, 0.1597], ["O", "4a", 0.1479, 0.0941, 0.0941], ["O", "4a", 0.1921, 0.1821, 0.8156], ["O", "4a", 0.25, 0.4954, 0.504], ["O", "4a", 0.3235, 0.1726, 0.6962], ["O", "4a", 0.35, 0.1086, 0.4078], ["O", "4a", 0.4051, 0.4693, 0.3385], ["O", "4a", 0.4786, 0.3739, 0.6631]], "relaxed_in": "r²SCAN+U (U = 1 eV on V)", "starting_structure": "a calculated one from the Alexandria database"}, "values": {"filled_shells": {"Sn 5s": {"electrons_per_atom": 0.5, "centre_eV": -8.58, "lower_mark_eV": -8.6, "upper_mark_eV": -7.8}, "Sn 5p": {"electrons_per_atom": 0.8, "centre_eV": -6.28, "lower_mark_eV": -6.6, "upper_mark_eV": -4.5}, "V 3d": {"electrons_per_atom": 2.9, "centre_eV": -5.16, "lower_mark_eV": -6.5, "upper_mark_eV": -2.1}, "O 2p": {"electrons_per_atom": 4.8, "centre_eV": -4.37, "lower_mark_eV": -6.4, "upper_mark_eV": -2.8}}, "shares_within_0.3_eV_of_the_valence_band_top_percent": {"V 3d": 73, "O 2p": 22, "Sn 5s": 1, "the rest": 3}, "shares_within_0.3_eV_of_the_conduction_band_bottom_percent": {"V 3d": 71, "O 2p": 21, "Sn 5s": 3, "Sn 5p": 1, "the rest": 5}, "shares_of_the_highest_filled_state_percent": {"V 3d": 70, "O 2p": 26, "the rest": 4}, "shares_of_the_lowest_empty_state_percent": {"V 3d": 68, "O 2p": 19, "Sn 5s": 7, "the rest": 6}, "other_spins_edge_below_the_valence_band_top_eV": 2.4, "other_spins_edge_above_the_conduction_band_bottom_eV": 0.3, "top_and_bottom_have_opposite_spins": false}, "ground_state": {"method": "r²SCAN+U", "program": "our DFT code", "energy_above_hull_meV_per_atom": 38, "magnetic_order": "ferromagnetic", "kind_of_order_is_decided_in_this_method": false}, "notes_on_the_results": {"notes": ["The remaining notes are on the crystal's structure and ground state.", "The magnetic order is undecided, since the lowest states are too close to rank with confidence.", "The electrons with a U may settle in several states, and this is the lowest that a search found in this cell."]}, "run_times": {"this_property": ["Our DFT code, r²SCAN+U single point with density of states (26 atoms, 5×5×5 k-mesh, 9×9×9 k-mesh for the density of states, spin-polarised): 8.7 min on 16 vCPUs (AMD EPYC)."]}}